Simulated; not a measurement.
{"formula": "CaMg2Sn2", "space_group": "P4/nmm", "property": "relaxed structure and formation energy", "method": {"name": "r²SCAN", "program": "dft", "known_error": "On alloys and other crystals with few anions or none in our tests, it missed measured formation enthalpies by 0.05 eV per atom and volumes by 1.5% on average. Its competing phases and elements may have used any of our builds. Put on one zero, their energies agreed within 0.13 meV per atom in nine of ten, but about one magnetic run in fifty ended in another state."}, "notes": ["A learned potential took the relaxation's first steps, and DFT finished it. No distortion of lower symmetry was looked for, except any that an order of spins or orbitals brings, so the crystal may be unstable against one.", "The values with spin–orbit coupling rest on a further run, with no atom moved. All the others leave it out.", "The hull is built from a list of measured and predicted phases of these elements, in the same method. Most of those were relaxed by a learned potential and then loosely by DFT, which in a few left the potential's cell as it was.", "The states at the Fermi level are averaged over about 0.1 eV.", "A label such as Mg1 counts that element's sites, in the structure's order.", "The formation energy is relative to fcc Ca, hcp Mg and grey Sn.", "r²SCAN puts grey tin, the reference for Sn, about 0.1 eV per atom too far below white tin, the metal (against the real difference in Mehl et al., arXiv:2010.07168). So a metal's formation energy can be about 0.1 eV too high for each Sn atom, as our fit to measured intermetallics also finds, with a wide scatter. That changes its energy above the hull only where elemental Sn is a competing phase."], "values": {"formation_energy_eV_per_atom": -0.397, "energy_above_hull_meV_per_atom": 77, "cohesive_energy_eV_per_atom": 2.8, "band_gap_eV": 0.0, "states_at_fermi_level_per_eV_per_atom": 0.13, "unenhanced_sommerfeld_coefficient_mJ_per_K2_per_mol_of_atoms": 0.3, "density_g_per_cm3": 4.04, "volume_Å3_per_atom": 26.84, "magnetic_order": "none", "formation_energy_with_spin_orbit_eV_per_atom": -0.398, "band_gap_with_spin_orbit_eV": 0.0, "states_at_fermi_level_with_spin_orbit_per_eV_per_atom": 0.14, "dimensions_of_bonding": 3, "is_polar": false, "nearest_neighbours_Å": {"Mg–Sn": 2.7, "Ca–Sn": 3.57}, "neighbours": {"Ca": "8 Sn (4 at 3.57 and 4 at 3.86 Å) and 8 Mg (4 at 3.59 and 4 at 3.83 Å)", "Mg1": "4 Sn at 2.90 Å, 4 Mg at 3.32 Å and 4 Ca at 3.83 Å", "Mg2": "5 Sn (1 at 2.70 and 4 at 2.89 Å) and 4 Ca at 3.59 Å", "Sn1": "4 Mg at 2.89 Å, 4 Sn at 3.32 Å and 4 Ca at 3.86 Å [distorted cuboctahedron]", "Sn2": "5 Mg (1 at 2.70 and 4 at 2.90 Å) and 4 Ca at 3.57 Å"}, "lowest_mixture_of_other_formulas": [{"formula": "Mg2Sn", "space_group": "Fm-3m", "share_of_atoms": 0.4, "formation_energy_eV_per_atom": -0.26, "structure_is_from": "the Materials Project"}, {"formula": "CaMgSn", "space_group": "Pnma", "share_of_atoms": 0.4, "formation_energy_eV_per_atom": -0.65, "structure_is_from": "the Materials Project"}, {"formula": "CaSn2", "space_group": "R-3m", "share_of_atoms": 0.2, "formation_energy_eV_per_atom": -0.548, "structure_is_by_analogy": true}], "energy_above_that_mixture_meV_per_atom": 77}, "structure": {"origin_choice": 2, "cell": {"a": 4.69, "c": 12.201}, "sites": [["Ca", "2c", 0.25, 0.25, 0.2484], ["Mg", "2a", 0.75, 0.25, 0], ["Mg", "2c", 0.25, 0.25, 0.6385], ["Sn", "2b", 0.75, 0.25, 0.5], ["Sn", "2c", 0.25, 0.25, 0.8597]], "relaxed_in": "r²SCAN", "before_relaxation": {"source": "a calculated one from the Alexandria database", "space_group": "P4/nmm", "origin_choice": 2, "cell": {"a": 4.717, "c": 12.259}, "sites": [["Ca", "2c", 0.25, 0.25, 0.2521], ["Mg", "2a", 0.75, 0.25, 0], ["Mg", "2c", 0.25, 0.25, 0.638], ["Sn", "2b", 0.75, 0.25, 0.5], ["Sn", "2c", 0.25, 0.25, 0.8598]]}}, "notes_on_the_results": {"notes": ["Another structure of this formula, one built by analogy with a form of BaMg₂Sn₂, in space group P4/nmm too but with its atoms arranged differently, lies 10 meV per atom below the crystal. That structure has a formation energy of −0.407 eV per atom and 26.9 Å³ per atom, and is listed with 20 atoms in its primitive cell. On its own mesh of k-points, that structure's gap is zero in r²SCAN.", "No moments survive from a start with parallel spins.", "It has no gap, as the valence and conduction bands overlap, by at least 0.40 eV.", "With spin–orbit coupling it has no gap, as the valence and conduction bands overlap by at least 0.43 eV. Without it there is none, as they overlap by at least 0.40 eV. The two overlaps come from different k-points, so a change in them needn't all be the coupling's."]}, "run_times": {"relaxation_and_ground_state": ["The learned potential PET-MAD, first guess at the structure, which DFT may not use (10 atoms): 10 s on 4 vCPUs (AMD EPYC).", "r²SCAN single point, 4 runs (10 atoms): from 11 s (32 k-points, spin-polarised) to 21 s (128 k-points, spin-polarised, light settings) on 4 vCPUs (Intel Xeon), summing to 59 s.", "r²SCAN relaxation (10 atoms, 144 k-points, 5 steps): 10 s on 16 vCPUs (Intel Xeon).", "r²SCAN single point with band energies, 2 runs (10 atoms, 196 k-points): 5 s (bands at 104 k-points) and 6 s (bands at 290 k-points) on 16 vCPUs (AMD EPYC).", "r²SCAN single point with band energies, 2 runs (10 atoms, 196 k-points): 15 s (bands at 10 k-points) and 23 s (bands at 29 k-points) on 4 vCPUs (Intel Xeon).", "r²SCAN single point with density of states (10 atoms, 72 k-points, 576-point k-mesh for the density of states): 24 s on 4 vCPUs (Intel Xeon).", "r²SCAN+SOC single point with density of states (10 atoms, 72 k-points, 576-point k-mesh for the density of states): 32 s on 16 vCPUs (Intel Xeon).", "r²SCAN+SOC single point with band energies (10 atoms, 72 k-points, bands at 12 k-points): 13 s on 16 vCPUs (Intel Xeon).", "Together these used 26 vCPU-minutes."]}}